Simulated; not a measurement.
{"formula": "PbTe", "space_group": "Fm-3m", "property": "the elastic constants, and the bulk, shear and Young's moduli", "method": {"name": "small strains, starting from the crystal as relaxed in OFR2", "program": "VASP 6.6.1", "run_in": "OFR2", "as_run": ["VASP strained the relaxed crystal, in OFR2."], "in_general": "The cell is strained slightly along each independent direction, its atoms are relaxed, and the elastic constants are read from the stresses, in the ground state's own method and magnetic order. The moduli are Hill's means for a dense polycrystal at 0 K. They say how a perfect crystal gives at first, and nothing of when it yields or breaks. Our DFT code, VASP or ABINIT gives the forces and stresses, and our own scripts fit the constants to them. Outside our DFT code they also relax the atoms, and they correct VASP's stress for its cutoff."}, "notes": ["VASP strained the relaxed crystal, in OFR2."], "caution": "Some of these results are doubtful; see the notes after them.", "values": {"bulk_modulus_in_GPa": 45, "shear_modulus_in_GPa": 27, "Young's_modulus_in_GPa": 68}, "structure": {"cell": {"a": 6.457}, "sites": [["Pb", "4a", 0, 0, 0], ["Te", "4b", 0.5, 0.5, 0.5]], "relaxed_in": "OFR2", "starting_structure": "a measured one from the Crystallography Open Database"}, "notes_on_the_results": {"notes": ["Elastic constants in GPa (atoms relaxed under strains of about 1%): C₁₁ = 124, C₁₂ = 5.0, C₄₄ = 15.2.", "A polycrystal, by Hill's mean: bulk modulus 44.8 GPa, shear modulus 27.3 GPa, Young's modulus 68.0 GPa, Poisson's ratio 0.25. The crystal is so anisotropic that the mean is only a rough guide, since Reuss's and Voigt's bounds put the shear modulus between 21.6 and 32.9 GPa."]}, "run_times": {"this_calculation": ["The learned potential PET-OMat, finite-difference Hessian to precondition DFT's relaxation, 2 runs (2 atoms): 1 s each on 4 vCPUs (AMD EPYC).", "VASP, OFR2 relaxation in a fixed cell for the elastic constants, 2 runs (2 atoms, 7×7×7 k-mesh, 1 step): 52 s each on 4 vCPUs (Intel Xeon).", "Together these used 7.1 vCPU-minutes."]}}